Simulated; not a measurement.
{"formula": "KCr(PO4)F", "space_group": "Pna2_1", "property": "band gap", "method": {"name": "HSE06, without phonons or spin–orbit coupling", "program": "dft", "known_error": "In our tests on 44 magnetic insulators of 3d metals, HSE06 missed the measured gap, mostly an edge of absorption, by 0.7 eV on average, and was usually too wide."}, "notes": ["Excitations within a partly filled d shell can absorb light far below this gap.", "Coordinates of k are in the reciprocal axes of the conventional cell.", "The remaining notes are on the crystal's structure and ground state.", "r²SCAN+U can choose the wrong magnetic order, or give one to a crystal that really has none."], "caution": "The crystal's structure or ground state is in some doubt; see the notes after the results.", "structure": {"cell": {"a": 12.74, "b": 6.339, "c": 10.546}, "sites": [["K", "4a", 0.1045, 0.1989, 0], ["K", "4a", 0.1197, 0.7755, 0.2548], ["Cr", "4a", 0.1149, 0.499, 0.5528], ["Cr", "4a", 0.2473, 0.752, 0.8043], ["P", "4a", 0.0003, 0.3286, 0.3028], ["P", "4a", 0.1826, 0.0023, 0.5526], ["O", "4a", 0.0104, 0.5331, 0.6829], ["O", "4a", 0.0144, 0.4838, 0.4143], ["O", "4a", 0.0955, 0.8135, 0.8229], ["O", "4a", 0.0989, 0.1909, 0.2862], ["O", "4a", 0.1121, 0.1927, 0.5792], ["O", "4a", 0.1126, 0.8095, 0.5238], ["O", "4a", 0.2437, 0.5396, 0.9382], ["O", "4a", 0.2438, 0.456, 0.1655], ["F", "4a", 0.2278, 0.5296, 0.6783], ["F", "4a", 0.2276, 0.4779, 0.4252]], "relaxed_in": "r²SCAN+U (U = 1 eV on Cr)", "starting_structure": "a measured one from the Crystallography Open Database"}, "values": {"band_gap_eV": 4.46, "gap_type": "direct", "valence_top_at": "Γ", "conduction_bottom_at": "Γ", "least_direct_gap_eV": 4.46, "sizes_of_the_largest_moments_within_atomic_spheres_μB": {"Cr": 2.45}}, "ground_state": {"method": "r²SCAN+U", "program": "dft", "energy_above_hull_meV_per_atom": 0, "band_gap_eV": 2.87, "magnetic_order": "ferromagnetic", "kind_of_order_is_decided_in_this_method": false}, "notes_on_the_results": {"notes": ["Both edges belong to the majority spin.", "The valence bands are as high at a point near k = (0, 0.2, 0), to within 0.01 eV.", "The remaining notes are on the crystal's structure and ground state.", "The magnetic order is undecided, since the lowest states are too close to rank with confidence.", "The gap depends on the order: in r²SCAN+U and on the same k-points, another state, with opposed spins and no net moment, has a gap that is 0.10 eV wider."]}, "run_times": {"this_property": ["HSE06 single point with band energies (64 atoms, 8 k-points, bands at 7 k-points, spin-polarised): 3.9 min on 32 vCPUs (AMD EPYC)."]}}